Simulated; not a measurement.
{"formula": "Pt2PdSn", "space_group": "P4/mmm", "property": "surface energy and work function", "of": {"face": "(1 0 0)", "terminations": ["PtPd, with PtSn at 2.01 Å beneath it as cut", "PtSn, with PtPd at 2.01 Å beneath it as cut"]}, "method": {"name": "r²SCAN on a slab", "program": "dft", "known_error": "In our r²SCAN tests, work functions were 0.2 eV too low on average and up to 0.7 (37 faces of 16 crystals), and five elements' mean surface energies within 21% of measurement; compounds' are untested."}, "notes": ["The surface stress is rough: in our test on one face of a metal, it went from 0.8 to 1.9 N/m with the mesh and the thickness.", "The cut breaks 12.4 Pd–Sn (2.84 Å), 12.4 Pt–Pd (2.84 Å), 12.4 Pt–Pt (2.84 Å) and 12.4 Pt–Sn (2.84 Å) bonds per nm², for the two new faces together.", "The slab's two sides differ, so its energy and stress are their means, and any pair of numbers is in the order of the terminations.", "The slab is bare and stoichiometric. A learned potential (PET-OMat) chose its cut and starting positions, from which r²SCAN relaxed it, with its middle held. A reconstruction may have been missed, and no other thickness was tried.", "The values leave out spin–orbit coupling."], "values": {"mean_surface_energy_J_per_m2": 1.81, "work_function_eV": [5.21, 4.58], "mean_tensile_surface_stress_averaged_over_directions_N_per_m": 2.0, "outer_atoms_move_out_from_slab_middle_A": [{"Pt": -0.15, "Pd": -0.05}, {"Pt": -0.09, "Sn": 0.1}]}, "structure": {"cell": {"a": 4.014, "c": 4.016}, "sites": [["Pt", "2e", 0, 0.5, 0.5], ["Pd", "1a", 0, 0, 0], ["Sn", "1c", 0.5, 0.5, 0]], "relaxed_in": "r²SCAN", "starting_structure": "a calculated one from the Alexandria database", "slab": {"atoms": 16, "thickness_A": 16.1, "surface_cell": {"a": 4.02, "b": 4.01, "gamma": 90.0}}}, "ground_state": {"method": "r²SCAN", "program": "dft", "energy_above_hull_meV_per_atom": 0, "magnetic_order": "none"}, "notes_on_the_results": {"notes": ["Another cut of this face gives 1.92 J/m²."]}, "run_times": {"this_property": ["The learned potential PET-OMat, first guess at the structure, which DFT may not use (4 atoms): 9 s on 4 vCPUs (Intel Xeon).", "The learned potential PET-OMat, screening and relaxations of candidate slabs, 3 runs (at most 112 atoms): from 27 s (1 face) to 82 s (13 faces) on 16 vCPUs, summing to 2.4 min.", "r²SCAN relaxation in a fixed cell, 5 runs (cell with vacuum): from 20 s (32 atoms, 49 k-points, 4 steps) to 99 s (32 atoms, 49 k-points, 6 steps) on 16 vCPUs, summing to 3.7 min.", "r²SCAN single point, 5 runs: from 7 s (8 atoms, 1,700 k-points) to 73 s (32 atoms, 100 k-points, cell with vacuum) on 16 vCPUs, summing to 4.2 min.", "r²SCAN single point, 5 runs: from 18 s (4 atoms, 3,332 k-points) to 83 s (16 atoms, 196 k-points, cell with vacuum) on 4 vCPUs (Intel Xeon), summing to 3.5 min.", "Together these used 3.0 vCPU-hours.", "These runs were for 5 cuts of its faces together."]}}